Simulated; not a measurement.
{"formula": "GeO2", "space_group": "P4_2/mnm", "property": "point defect", "of": {"defect": "Cl on O's site"}, "method": {"name": "HSE06 supercell at one k-point, with the atoms relaxed from where r²SCAN left them after a search in PBEsol, and corrected for its size, with r²SCAN's changes of energy in a larger supercell of 234 atoms", "program": "VASP 6.6.1, with our DFT code for the band gap and the permittivities, and pydefect 0.10.1 for the correction", "known_error": "Twenty donors' levels were 0.13 eV from measured ones on average, but the eight deeper than 0.1 eV were 0.3 off and the worst 1.2; those tests had no larger supercell and no relaxation in the hybrid."}, "notes": ["Charges from +1 to −1 were calculated, in a supercell of 96 atoms whose images lie 10.5 Å apart. There, at one mean-value k-point, away from Γ, VASP relaxed eight defect structures with PBEsol, and then, with r²SCAN, the best at each charge that the defect held. A relaxation stops, often at its first step in the second functional, once it is predicted to gain under 4 meV more in the first or 8 meV in the second, and that gain is counted. One that runs out of steps may have up to 50 meV left. The size correction (after Kumagai and Oba) uses a static permittivity of 10.4 to 14.1 by axis.", "A DX centre isn't ruled out, since the search has missed that deep state of charge −1 in other such donors. Only the nearest neighbours are listed, so longer bonds may be left out.", "The remaining notes are on the crystal's structure and ground state.", "The gap in r²SCAN is typically 20 to 30% too narrow, by our tests."], "caution": "Some of these results are doubtful; see the notes after them.", "values": {"host_band_gap_eV": 3.76, "stable_charges": [1, 0], "further_charges_may_be_stable": true, "transition_levels": [{"charges": "+1/0", "above_valence_band_eV": 3.74, "below_conduction_band_eV": 0.02, "kind": "shallow donor"}]}, "structure": {"cell": {"a": 4.411, "c": 2.87}, "sites": [["Ge", "2a", 0, 0, 0], ["O", "4f", 0.306, 0.306, 0]], "relaxed_in": "r²SCAN", "starting_structure": "a measured one from the Crystallography Open Database"}, "ground_state": {"method": "r²SCAN", "program": "our DFT code", "energy_above_hull_meV_per_atom": 0, "magnetic_order": "none"}, "notes_on_the_results": {"notes": ["VASP then relaxed the perfect cell and two of the defect's structures in HSE06, on the same lattice. The perfect cell's atoms hardly moved. The valence-band top is the perfect cell's highest level, moved by r²SCAN's step from its k-point to the true top. The gap of 3.76 eV is HSE06's by our DFT code on r²SCAN's structure, plus the 0.02 eV by which relaxing widened it at the cell's k-point.", "With r²SCAN, VASP also relaxed the states that are stable or nearly so in a larger supercell, of 234 atoms whose images lie 13.5 Å apart, and corrected them likewise. That changed their energies by −0.08 eV at +1. HSE06 wasn't run in that cell, and its energies at those charges are given the same changes.", "As the Fermi level rises through the gap, the defect's charge goes from +1 to 0. (+1/0) is shallow: no deeper state of its electron was found, and a hydrogen-like model with a calculated band mass of 0.27 free-electron masses binds it by roughly 0.022 eV. No negative state was found to be stable in the gap.", "Counting from the valence-band top, the study from r²SCAN's energies, in HSE06's gap of 3.74 eV on r²SCAN's structure, has (+1/0) shallow, about 0.022 eV from the conduction-band bottom by a hydrogen-like model.", "At a charge of +1, it has 3 Ge at 2.18 Å and 1 O at 2.55 Å, where O had 3 Ge at 1.88 to 1.91 Å and 1 O at 2.41 Å.", "In HSE06 some of the charge is in a band at a charge of 0, so that state is left out.", "The defect's own relaxation in HSE06 gained 0.01 eV at +1.", "These further numbers aren't settled. A state at a charge of 0 isn't counted, since some of the charge is in a band. If it is counted, then by HSE06's own states, at +1 and 0, (+1/0) lies 0.85 eV inside the conduction band. The energy of so spread an electron depends on the cell. At its one k-point, the perfect crystal's lowest empty level lies 1.05 eV above the conduction-band bottom, and the electron gains up to 0.15 eV by exchange with itself.", "A shallow level's depth isn't the hybrid's own, since the model takes its mass and permittivity from the study in r²SCAN. HSE06 often makes so wide a gap too narrow, by a few tenths of an eV or, in the widest, by over 2 eV, so levels may lie further from one edge or both than is given, and one just inside the true gap may be missed."]}, "run_times": {"this_property": ["Our DFT code, r²SCAN single point (6 atoms, 160 k-points): 4 s on 4 vCPUs (AMD EPYC).", "Our DFT code, HSE06 single point (6 atoms, 200 k-points): 10 s on 16 vCPUs (AMD EPYC).", "Our DFT code, r²SCAN single point with band energies (6 atoms, 490 k-points, bands at 4 k-points): 6 s on 4 vCPUs (AMD EPYC).", "Our DFT code, r²SCAN DFPT Γ-point phonons, permittivity and Born charges with their ground state (6 atoms, 250 k-points, 250-point k-mesh for the density and further k-points of its own for the field's response): 24 s on 4 vCPUs (AMD EPYC).", "pydefect, finite-size charge corrections, 11 runs: 2 to 3 s each on 4 vCPUs (AMD EPYC), summing to 24 s.", "Its runs, timed or not, include those on the perfect crystal, and the semilocal search for the defect's structures."]}}